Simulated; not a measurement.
{"formula": "CdZn4Te4S", "space_group": "Imm2", "property": "Raman spectrum", "method": {"name": "harmonic modes at Γ, from force constants by displacements in r²SCAN+rVV10, and Born charges and Raman tensors by perturbation theory in r²SCAN, with Placzek's formula for a powder's areas at 532 nm and 300 K, off resonance", "program": "The DFT code, with our own scripts for the modes, their symmetries and their areas", "known_error": "In our tests on 40 insulators, half of 110 measured Raman lines were met within 1.4%, and nine in ten within 7%; the line of largest area was the one that is measured strongest in 8 of 10 crystals (whose spectra we took from memory), and no efficiency was set against a measured one."}, "notes": ["Strongest means of largest area. Widths aren't calculated, and a narrow line may stand taller.", "Only a few kinds of bond are examined in naming a mode's motion, so it may also stretch others.", "The values leave out spin–orbit coupling.", "The remaining notes are on the crystal's structure and ground state.", "The gap in r²SCAN+rVV10 is typically 20 to 30% too narrow, by our tests.", "With spin–orbit coupling a gap in r²SCAN+rVV10 is usually too narrow, so it needn't be nearer the real one than the gap without."], "caution": "Some of these results are doubtful; see the notes after them.", "values": {"lines_allowed_by_symmetry": 27, "strongest_line_cm-1": 149, "strongest_line_percent_of_area": 17, "strongest_line_efficiency_1e-9_per_cm_per_sr": 130, "total_efficiency_1e-9_per_cm_per_sr": 810, "lines": [{"frequency_cm-1": 42, "symmetry": "A2", "area_percent_of_strongest": null, "kinetic_energy_and_motion": "Te 64%, Zn 36%"}, {"frequency_cm-1": 45, "symmetry": "B1", "area_percent_of_strongest": null, "kinetic_energy_and_motion": "Cd 37%, Te 34%, Zn 22%"}, {"frequency_cm-1": 55, "symmetry": "B1", "area_percent_of_strongest": 20, "kinetic_energy_and_motion": "Cd 37%, Te 34%, Zn 25%"}, {"frequency_cm-1": 55, "symmetry": "A2", "area_percent_of_strongest": 13, "kinetic_energy_and_motion": "Te 55%, Zn 45%"}, {"frequency_cm-1": 62, "symmetry": "B2", "area_percent_of_strongest": 47, "kinetic_energy_and_motion": "Te 51%, Zn 36%"}, {"frequency_cm-1": 62, "symmetry": "A1", "area_percent_of_strongest": 13, "kinetic_energy_and_motion": "Te 38%, Cd 35%, Zn 24%"}, {"frequency_cm-1": 69, "symmetry": "B2", "area_percent_of_strongest": 53, "kinetic_energy_and_motion": "Te 35%, Zn 33%, Cd 30%"}, {"frequency_cm-1": 72, "symmetry": "A1", "area_percent_of_strongest": 46, "kinetic_energy_and_motion": "Te 51%, Zn 47%"}, {"frequency_cm-1": 104, "symmetry": "A1", "area_percent_of_strongest": 16, "kinetic_energy_and_motion": "Te 66%, Zn 32%"}, {"frequency_cm-1": 112, "symmetry": "B2", "area_percent_of_strongest": 12, "kinetic_energy_and_motion": "Zn 54%, Te 33%"}, {"frequency_cm-1": 141, "symmetry": "B2", "area_percent_of_strongest": 8, "kinetic_energy_and_motion": "Te 68%, Cd 22%"}, {"frequency_cm-1": 149, "symmetry": "A1", "area_percent_of_strongest": 100, "kinetic_energy_and_motion": "Te 61%, Cd 33%"}, {"frequency_cm-1": 153, "symmetry": "B2", "area_percent_of_strongest": 17, "kinetic_energy_and_motion": "Te 70%, Cd 17%"}, {"frequency_cm-1": 164, "symmetry": "A1", "area_percent_of_strongest": 36, "kinetic_energy_and_motion": "Zn 66%, Te 16%"}, {"frequency_cm-1": 169, "symmetry": "B2", "area_percent_of_strongest": 2, "kinetic_energy_and_motion": "Zn 81%, Te 18%"}, {"frequency_cm-1": 173, "symmetry": "A1", "area_percent_of_strongest": 4, "kinetic_energy_and_motion": "Zn 67%, Te 33%"}, {"frequency_cm-1": 178, "symmetry": "B2", "area_percent_of_strongest": 2, "kinetic_energy_and_motion": "Zn 58%, Te 41%"}, {"frequency_cm-1": 178, "symmetry": "B1", "area_percent_of_strongest": 3, "kinetic_energy_and_motion": "Zn 59%, Te 41%"}, {"frequency_cm-1": 179, "symmetry": "A2", "area_percent_of_strongest": 12, "kinetic_energy_and_motion": "Zn 55%, Te 45%"}, {"frequency_cm-1": 180, "symmetry": "A2", "area_percent_of_strongest": 5, "kinetic_energy_and_motion": "Zn 64%, Te 36%"}, {"frequency_cm-1": 181, "symmetry": "B1", "area_percent_of_strongest": 7, "kinetic_energy_and_motion": "Zn 65%, Te 34%"}, {"frequency_cm-1": 189, "symmetry": "A1", "area_percent_of_strongest": 56, "kinetic_energy_and_motion": "Zn 57%, Te 38%"}, {"frequency_cm-1": 190, "symmetry": "A1", "area_percent_of_strongest": 18, "kinetic_energy_and_motion": "Zn 58%, Te 41%"}, {"frequency_cm-1": 193, "symmetry": "B2", "area_percent_of_strongest": 4, "kinetic_energy_and_motion": "Zn 72%, Te 28%"}, {"frequency_cm-1": 248, "symmetry": "B1", "area_percent_of_strongest": 12, "kinetic_energy_and_motion": "S 86%"}, {"frequency_cm-1": 274, "symmetry": "A1", "area_percent_of_strongest": 64, "kinetic_energy_and_motion": "S 83%, Zn 15%; stretches Zn–S"}, {"frequency_cm-1": 306, "symmetry": "B2", "area_percent_of_strongest": 36, "kinetic_energy_and_motion": "S 81%, Zn 18%; stretches Zn–S"}], "optical_modes_by_where_symmetry_allows_them": {"Raman": "4A2", "Raman and infrared": "9A1 + 5B1 + 9B2"}, "mean_electronic_permittivity": 7.39}, "structure": {"cell": {"a": 4.276, "b": 21.19, "c": 6.039}, "sites": [["Cd", "2a", 0, 0, 0], ["Zn", "4d", 0, 0.2031, 0.0543], ["Zn", "4d", 0, 0.4078, 0.0528], ["Te", "4d", 0, 0.1009, 0.3018], ["Te", "4d", 0, 0.3045, 0.3023], ["S", "2b", 0, 0.5, 0.2638]], "relaxed_in": "r²SCAN+rVV10", "starting_structure": "a calculated one, made by putting other elements into a structure from the Materials Project or the Crystallography Open Database and relaxing it with the learned potential PET-OMat"}, "ground_state": {"method": "r²SCAN+rVV10", "program": "dft", "energy_above_hull_meV_per_atom": 28, "magnetic_order": "none"}, "notes_on_the_results": {"notes": ["Its lines under 50 cm⁻¹ aren't counted among the strongest, in the shares or in the efficiencies. They lie close to the laser's own line, and their areas go nearly as the inverse square of an unsure frequency. As calculated, and in percent of the strongest line above 50 cm⁻¹, those areas are 4 at 42 and 5 at 45 cm⁻¹.", "In the vibration at 149 cm⁻¹, with the largest move of an atom taken as 0.1 Å, the first-order changes of length include +0.04 Å for Cd–S (2.57 Å long), −0.03 to +0.07 Å for Zn–Te (2.62 to 2.66 Å long, and changing most at 2.66) and −0.14 Å for Cd–Te (2.81 Å long).", "For the three strongest lines above 50 cm⁻¹, the sites with at least 15% of the kinetic energy are: Te1 (50%) and Cd (33%) in the A1 line at 149 cm⁻¹; S (83%) in the A1 line at 274 cm⁻¹; Zn1 (38%), Te1 (34%) and Zn2 (19%) in the A1 line at 189 cm⁻¹. An element's sites are numbered in the structure's order.", "With a least direct gap of only 1.54 eV in r²SCAN+rVV10, the Raman strengths are rough, and in our test a gap of 1.2 eV gave ZnO the wrong strongest line. They grow fast as a gap narrows, so any error in the gap shows in them, and a laser of 2.33 eV that is near the real gap, or above it, gives other strengths, by resonance.", "Polar modes are given at their transverse frequencies, with only the Raman area that is scattered within about 15 cm⁻¹ of those. Their longitudinal and oblique waves scatter at other frequencies, up to 319 cm⁻¹, and are left out of the lines, the total and the shares.", "A separate calculation of its harmonic spectrum, by frozen waves, found no imaginary mode at its own wavevectors."]}, "run_times": {"this_property": ["r²SCAN+rVV10 finite-difference Γ-point phonons with their ground state (10 atoms, 64 k-points): 94 s on 16 vCPUs (AMD EPYC).", "r²SCAN DFPT permittivity and Born charges with their ground state (10 atoms, 64 k-points, 432-point k-mesh for the density and further k-points of its own for the field's response): 1.8 min on 16 vCPUs (AMD EPYC).", "r²SCAN DFPT Raman tensors and χ⁽²⁾ with their ground state (10 atoms, 48 k-points, 1,500-point k-mesh for the density and further k-points of its own for the field's response): 19 min on 16 vCPUs (AMD EPYC).", "Together these used 5.9 vCPU-hours."]}}